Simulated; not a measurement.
{"formula": "Mg3TiRh4", "space_group": "R-3m", "property": "orbital make-up of the electronic states", "method": {"name": "r²SCAN, with Löwdin's projections of the states", "program": "our DFT code", "known_error": "In our tests on 61 crystals, our DFT code and VASP agreed within 0.05 eV on a centre and 1 point on a share nine times in ten, but another choice of orbitals often changes a share by 10 to 60% of itself, and typically moves a centre by 0.1 eV, or by 0.3 for an early metal's d and 0.7 for a metal's p."}, "notes": ["Our DFT code projects the states on free atoms' orbitals, made orthogonal by Löwdin's method, and our own script averages over energy, so counts and shares are approximate.", "A shell's centre is the mean energy of the middle 80% of its filled states, over all its element's atoms, and its marks are the means around their 10% and 90% points. Its count includes its share of the bonds, so a formally empty shell has one too.", "Energies are from the Fermi level, and states are counted down to −12 eV, or −17 for Ti 3d. A shell may have gaps between its marks, so its centre is a mean and needn't be a level. Weight in a distant band can pull a mark far out, and the centre too.", "Densities of states are of both spins, and are converged to about 5%, except beside narrow peaks and in dips. Those at the Fermi level are averaged over about 0.1 eV, so beside a steep edge they take in its tail.", "The rest of the states lies in shells that aren't named, such as most elements' outer s, or in no orbital, as between the atoms. Most metals' empty p shells aren't projected on, so their neighbours' counts and shares take in part of that weight."], "values": {"filled_shells": {"Ti 3d": {"electrons_per_atom": 2.7, "centre_eV": -2.58, "lower_mark_eV": -4.2, "upper_mark_eV": -0.8}, "Rh 4d": {"electrons_per_atom": 8.7, "centre_eV": -2.32, "lower_mark_eV": -3.9, "upper_mark_eV": -1.0}}, "states_at_the_fermi_level_per_eV_per_atom": 0.41, "mean_states_per_eV_per_atom_in_ranges_from_the_fermi_level": {"−1.5 to 0 eV": 0.93, "−0.3 to 0 eV": 0.42, "0 to 0.3 eV": 0.37, "0 to 1.5 eV": 0.41}, "shares_at_the_fermi_level_percent": {"Rh 4d": 51, "Ti 3d": 13, "the rest": 35}, "states_at_the_fermi_level_per_eV_per_atom_of_its_element": {"Ti 3d": 0.44, "Rh 4d": 0.42}}, "structure": {"cell": {"a": 4.368, "c": 21.23}, "sites": [["Mg", "3a", 0, 0, 0], ["Mg", "6c", 0, 0, 0.2521], ["Ti", "3b", 0, 0, 0.5], ["Rh", "6c", 0, 0, 0.1273], ["Rh", "6c", 0, 0, 0.3788]], "relaxed_in": "r²SCAN", "starting_structure": "a calculated one from the Alexandria database"}, "ground_state": {"method": "r²SCAN", "program": "our DFT code", "energy_above_hull_meV_per_atom": 3, "magnetic_order": "none"}, "notes_on_the_results": {"notes": ["Within 1.5 eV of the Fermi level the density of states, per eV and atom and averaged over about 0.1 eV, is highest (1.86) at the lower end of that range. Within 1.5 eV of the Fermi level it is lowest (0.19) at +0.75 eV."]}, "run_times": {"this_property": ["Our DFT code, r²SCAN single point with density of states (8 atoms, 10×10×10 k-mesh, 18×18×18 k-mesh for the density of states): 26 s on 16 vCPUs (AMD EPYC)."]}}